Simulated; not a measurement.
{"material": "amorphous As₁₆Se₈₄", "family": "selector and phase-change alloys", "design": {"base": "Se", "second": "As", "second_percent": 16, "third": null, "third_percent": 0, "fourth": null, "fourth_percent": 0}, "nominal_atomic_percent": {"As": 16.0, "Se": 84.0}, "method": "One cell of this glass, which learned potentials quenched from the melt and DFT then relaxed. One cell's values scatter about the glass's. The melts were cooled under a load, which was chosen to bring six trial glasses near their measured densities. So fast a quench leaves more disorder than a real glass has, and the composition may really crystallise or unmix. VASP then calculated the cells in r²SCAN+rVV10 at one k-point, without spin. A cell counts as relaxed if no force is over 0.15 eV/Å. A learned potential proposes how the ions follow a strain or a field, and directions in which it slides are pinned. That can leave one cell's modulus a fifth too high. The moduli are Voigt's averages, an upper bound. Neighbours are counted within 0.4 Å of the sum of their covalent radii but not across four-membered rings, and their means are over the atoms. The mean bond length averages each kind of bond's median. The formation energy is from the elements' crystals and molecules, whose runs had their own cutoff and k-meshes, with no correction. The electrons' responses are plain r²SCAN's. The spectrum is of independent electrons on a finer mesh, with the empty bands raised by HSE06's shift. Tauc's line is fitted where α is 100,000 to 400,000 per cm. The index is at 1550 nm, from that spectrum alone. The index leaves out the defects' absorption, below the Tauc gap or under 0.25 eV in r²SCAN. A nearly gapless cell's index can be a fifth from the others'.", "check_against_measurements": {"summary": "Against measurements on chalcogenide films and glasses, this method's mean error, and its root-mean-square error in a change, were: density 3% low and 4% (32 cases, and 1 with no value); Young's modulus 14% low and 20% (32 cases); index 7% high and 11% (18 cases); dielectric constant κ 4% high and 24% (8 cases, and 2 with no value); Tauc gap 22% low and 29% (27 cases). Over amorphous materials of all sorts, they were 1% high and 2% for 50 bond lengths, and 1% high and 13% for 53 coordination numbers. Between like materials the Tauc gap did no better than predicting no change. There were too few cases to judge dielectric constant κ. No formation energy or thermal conductivity was compared.", "properties": {"density": {"bar": "met", "least_change_taken_as_resolved": "10%"}, "Young's modulus": {"bar": "missed, with an error in a change of 20%, against a bar of 13% and 44% for predicting no change", "least_change_taken_as_resolved": "22%"}, "refractive index": {"bar": "missed, with an error in a change of 11%, against a bar of 3.5% and 22% for predicting no change", "least_change_taken_as_resolved": "13%"}, "mean bond length": {"bar": "missed, with an error in a change of 2.7% among films, against a bar of 2% and 22% for predicting no change", "least_change_taken_as_resolved": "4%"}, "mean coordination number": {"bar": "missed, with an error in a change of 13% (15% among films), against a bar of 10% and 69% for predicting no change", "least_change_taken_as_resolved": "17%"}}, "failed": {"Tauc gap, between like materials": "an error in a change of 29%, against a bar of 9% and 24% for predicting no change"}}, "atoms_in_the_cell": {"As": 16, "Se": 84}, "density_g_per_cm3": 4.311, "youngs_modulus_gpa": 13.508, "mean_coordination": 2.14, "mean_bond_length_angstrom": 2.389, "formation_energy_ev_per_atom": 0.048, "refractive_index": 2.744, "tauc_gap_ev": 1.603, "bulk_modulus_gpa": 11.784, "shear_modulus_gpa": 5.16, "hse06_gap_between_levels_at_gamma_ev": 0.439, "failures": ["It gave no response to a field. The electrons didn't reach self-consistency."], "structure_from_the_learned_potential": {"cubic_cell_side_angstrom": 14.428, "positions_angstrom": {"As": [[12.042, 1.225, 9.133], [3.337, 2.359, 8.895], [10.558, 1.441, 4.749], [5.99, 8.252, 7.695], [0.126, 12.303, 14.245], [7.475, 10.274, 1.122], [11.534, 11.997, 13.235], [12.772, 1.704, 12.876], [11.126, 7.974, 2.027], [1.607, 1.034, 5.077], [7.434, 9.237, 4.723], [5.452, 3.147, 1.322], [13.818, 3.689, 5.847], [12.067, 1.678, 1.945], [0.766, 0.462, 1.977], [5.735, 5.962, 13.324]], "Se": [[13.815, 10.136, 5.749], [3.736, 12.81, 4.943], [4.917, 3.438, 13.349], [11.472, 9.375, 10.853], [13.575, 12.472, 12.042], [13.807, 6.919, 8.351], [6.092, 2.889, 5.134], [7.729, 0.544, 1.906], [6.436, 13.034, 2.495], [4.998, 12.512, 13.395], [5.844, 9.144, 9.897], [4.677, 5.192, 2.326], [2.085, 10.533, 10.333], [7.736, 3.867, 0.994], [10.307, 13.657, 12.048], [12.49, 0.172, 4.567], [2.717, 8.031, 1.047], [12.972, 10.934, 3.628], [1.513, 14.31, 14.187], [8.207, 3.793, 4.715], [5.476, 5.013, 8.133], [8.713, 1.576, 7.997], [2.18, 8.957, 3.149], [9.571, 10.705, 2.348], [0.883, 7.025, 10.141], [1.777, 3.342, 5.668], [2.643, 1.693, 11.079], [4.55, 13.334, 1.147], [2.845, 1.108, 2.962], [4.479, 10.198, 13.235], [4.966, 4.832, 5.821], [12.314, 6.174, 0.91], [0.69, 3.029, 10.869], [2.403, 4.693, 2.431], [8.985, 13.983, 6.791], [13.921, 6.821, 12.042], [3.855, 7.899, 4.454], [6.656, 5.862, 11.113], [3.254, 8.433, 8.086], [7.706, 7.881, 0.617], [3.406, 4.769, 9.203], [13.694, 4.473, 8.15], [4.721, 12.848, 9.41], [10.748, 2.731, 7.748], [9.466, 7.78, 13.416], [11.095, 2.613, 14.287], [6.91, 2.338, 12.915], [12.551, 7.179, 5.476], [8.824, 11.174, 4.503], [5.577, 0.163, 10.733], [10.467, 5.719, 13.86], [3.917, 7.09, 12.543], [14.294, 2.67, 1.801], [6.284, 10.364, 6.497], [2.419, 12.812, 9.961], [12.19, 9.95, 8.655], [13.337, 9.079, 12.25], [8.575, 4.481, 11.171], [11.913, 12.264, 8.61], [7.864, 5.278, 2.933], [5.901, 9.795, 2.843], [13.262, 9.1, 2.208], [5.702, 1.979, 9.251], [3.556, 0.293, 6.304], [14.148, 5.764, 4.559], [8.12, 9.874, 10.155], [8.145, 10.637, 12.361], [12.47, 13.04, 0.841], [0.244, 3.306, 13.162], [9.522, 12.379, 8.38], [10.097, 5.969, 10.111], [14.131, 1.613, 8.154], [8.587, 8.185, 7.482], [9.329, 6.006, 7.897], [0.702, 11.818, 6.693], [9.759, 14.353, 2.93], [8.147, 12.977, 12.746], [2.954, 11.127, 6.377], [2.192, 10.256, 12.666], [1.431, 6.104, 0.771], [2.714, 7.035, 6.31], [11.172, 3.376, 3.355], [10.595, 7.026, 4.198], [11.772, 2.814, 10.991]]}}, "structure_relaxed_by_dft": {"cubic_cell_side_angstrom": 14.45, "positions_angstrom": {"As": [[11.836, 0.928, 9.57], [3.414, 2.369, 9.097], [10.577, 1.301, 4.948], [5.875, 8.34, 7.841], [0.242, 12.328, 0.051], [7.699, 10.281, 1.291], [11.59, 11.774, 13.514], [12.412, 1.45, 13.059], [11.419, 8.135, 1.734], [1.529, 1.247, 5.145], [7.527, 9.225, 4.918], [5.414, 3.197, 1.057], [13.625, 3.824, 5.885], [11.761, 1.46, 2.003], [0.699, 0.698, 1.974], [5.881, 6.045, 12.938]], "Se": [[13.956, 9.992, 5.767], [3.646, 13.068, 4.848], [5.202, 3.342, 12.999], [11.567, 9.269, 10.9], [13.638, 12.179, 12.31], [14.173, 6.805, 8.357], [6.013, 2.717, 4.813], [7.726, 0.788, 2.023], [6.598, 13.158, 2.467], [4.983, 12.922, 13.434], [5.792, 9.148, 10.11], [4.64, 5.272, 1.951], [2.155, 10.833, 10.286], [7.746, 3.937, 0.916], [10.409, 13.338, 12.154], [12.391, 14.358, 4.756], [2.856, 8.414, 1.088], [13.181, 10.855, 3.648], [1.446, 0.025, 14.284], [8.183, 3.612, 4.543], [5.517, 4.948, 7.679], [8.677, 1.48, 8.133], [2.46, 9.341, 3.198], [9.784, 10.679, 2.581], [1.012, 6.457, 10.283], [1.563, 3.512, 5.964], [2.323, 2.337, 11.251], [4.626, 13.474, 1.269], [2.673, 1.568, 2.988], [4.568, 10.633, 13.165], [4.852, 4.647, 5.419], [12.473, 6.266, 0.596], [0.505, 3.091, 9.903], [2.334, 4.816, 1.989], [8.754, 13.855, 7.0], [13.876, 6.577, 12.03], [3.97, 7.94, 4.414], [6.642, 5.687, 10.658], [3.329, 8.556, 8.009], [7.685, 7.871, 0.855], [3.538, 4.79, 8.898], [12.986, 4.787, 8.052], [4.926, 12.984, 9.102], [10.87, 2.318, 7.863], [9.159, 7.467, 13.459], [10.659, 2.261, 0.001], [7.238, 2.303, 12.744], [12.31, 7.284, 5.326], [9.075, 11.052, 4.767], [5.92, 0.092, 10.548], [10.354, 5.574, 14.123], [3.998, 7.117, 12.357], [14.059, 2.925, 1.404], [6.337, 10.416, 6.643], [2.626, 13.031, 9.707], [12.2, 9.879, 8.683], [13.541, 8.89, 12.133], [8.527, 4.327, 10.846], [11.844, 12.179, 8.661], [7.856, 5.244, 2.902], [6.101, 9.959, 2.986], [13.608, 8.998, 2.261], [5.801, 2.146, 9.389], [3.507, 0.494, 6.288], [14.064, 5.875, 4.672], [8.108, 9.653, 10.451], [8.026, 10.55, 12.671], [12.544, 12.9, 1.048], [14.145, 3.159, 13.557], [9.434, 12.304, 8.6], [10.195, 6.081, 10.45], [14.157, 1.142, 8.842], [8.672, 8.292, 7.783], [9.872, 6.354, 8.167], [0.762, 11.7, 6.735], [9.752, 14.409, 3.004], [8.173, 12.902, 12.841], [3.051, 11.292, 6.259], [2.263, 10.6, 12.647], [1.463, 6.577, 0.625], [2.755, 7.133, 6.232], [11.248, 3.247, 3.484], [10.598, 7.017, 3.788], [11.594, 2.673, 11.164]]}}, "run_times": ["melt and quench on a learned NEP in LAMMPS, and an anneal on PET-MAD-S 1.6, 6 runs (100 atoms): 691 to 1,151 s each on 4 vCPUs (AMD EPYC, Intel Xeon).", "r²SCAN+rVV10 relaxation in VASP, 6 runs (100 atoms): 718 to 1,478 s each on 16 vCPUs (AMD EPYC, Intel Xeon).", "r²SCAN response to a field in VASP, with no result, 2 runs: 77 to 5,073 s each on 16 vCPUs (AMD EPYC).", "r²SCAN+rVV10 elastic constants in VASP, 6 runs (100 atoms): 667 to 1,544 s each on 16 vCPUs (AMD EPYC).", "HSE06 levels in VASP, 4 runs (100 atoms): 198 to 293 s each on 16 vCPUs (AMD EPYC).", "r²SCAN optical spectrum in VASP, 4 runs (100 atoms): 544 to 752 s each on 16 vCPUs (AMD EPYC).", "r²SCAN response to a field in VASP, 2 runs (100 atoms): 1,274 to 1,619 s each on 16 vCPUs (AMD EPYC, Intel Xeon).", "r²SCAN+rVV10 force constants in VASP, 2 runs (100 atoms): 526 to 732 s each on 16 vCPUs (AMD EPYC, Intel Xeon)."]}